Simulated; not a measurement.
{"formula": "AuSn2", "space_group": "Pbca", "property": "Bader charges", "method": {"name": "r²SCAN, with Bader's analysis of the density", "program": "our DFT code", "known_error": "In our tests on over 100 crystals, our DFT code's and VASP's mean charges of an element differed by 0.01 e in the median, and by about 0.3 e at most, in perchlorates, where our DFT code's match a calculation with all the electrons."}, "notes": ["A Bader charge is not an oxidation state: in a salt it's usually smaller, and in an alloy it also counts how the atoms share the space.", "Our own script averages the atoms' charges, and gives any maximum of the density on a bond between two like atoms of a non-metal or metalloid to those atoms.", "Electrons between the atoms, as in an electride, count as an atom's unless the density has a maximum there.", "The values leave out spin–orbit coupling.", "The remaining notes are on the crystal's structure and ground state.", "r²SCAN puts grey tin, the reference for Sn, about 0.1 eV per atom too far below white tin, the metal (against the real difference in Mehl et al., arXiv:2010.07168). So a metal's formation energy can be about 0.1 eV too high for each Sn atom, as our fit to measured intermetallics also finds, with a wide scatter. That changes its energy above the hull only where elemental Sn is a competing phase."], "structure": {"cell": {"a": 6.95, "b": 7.071, "c": 12.044}, "sites": [["Au", "8c", 0.0105, 0.118, 0.1188], ["Sn", "8c", 0.1282, 0.0179, 0.6732], ["Sn", "8c", 0.1452, 0.2592, 0.412]], "relaxed_in": "r²SCAN", "starting_structure": "a measured one from the Crystallography Open Database"}, "values": {"mean_charges_e": {"Au": -0.91, "Sn": 0.46}, "mean_basin_volumes_Å3": {"Au": 25.2, "Sn": 24.4}}, "ground_state": {"method": "r²SCAN", "program": "our DFT code", "energy_above_hull_meV_per_atom": 8, "magnetic_order": "none"}, "run_times": {"this_property": ["Our DFT code, r²SCAN single point with Bader charges (24 atoms, 150 k-points): 42 s on 16 vCPUs (AMD EPYC)."]}}